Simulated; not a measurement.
{"material": "VRh₃ on SiGe(001)", "family": "metallic compounds on silicon and germanium", "design": {"semiconductor": "SiGe", "face": "(001)", "contact": "VRh3"}, "name": "VRh₃ on SiGe(001)", "semiconductor": "SiGe", "semiconductor_face": "(001)", "contact": "VRh3", "contact_structure": "relaxed from COD 1523066", "contact_space_group": "Pm-3m", "spin": "none, so any magnetic order is left out", "terminating_element": null, "segregated_element": null, "method": "Periodic cells of alternating semiconductor and contact, each with two interfaces and its own orientation of the contact, which takes the strain. The learned potential PET-MAD chose each cell's endings and arrangement. Our DFT code then relaxed all but the semiconductor's middle in r²SCAN (PAW, 480 eV). A barrier joins r²SCAN's Fermi level to the bulk's HSE06 band edges through the electrostatic potential in that middle, with spin–orbit coupling in the valence edge. It and the interface energy are means of the cell's two interfaces. The interface energy is against the bulk semiconductor and the strained contact, whose strain energy is the learned potential's, at the chemical potentials given, which are in the middle of any range that is left free, and against the pure element for any added atoms. That with no reservoir has each cell at the potentials that favour it least, of those that the two crystals allow. A relaxation has settled once its forces are under 0.12 eV/Å and the next step promises under 0.03 eV, or once they are under 0.35 eV/Å and two steps have gained under 0.03 eV.", "check_against_measurements": {"summary": "This method failed its comparison with measurements on such contacts. Against published barriers of 12 compound contacts on Si and Ge, half of them sputtered nitrides and most with one reading, it was 0.30 eV off (root mean square). The difference between two contacts was 0.36 eV off, which is worse than the 0.26 eV of predicting none, and had the right sign in only 7 of 18 pairs that differ by 0.2 eV or more. Three of the nitrides, including the worst miss, had an amorphous layer at the interface, which the calculation lacks, but it fails without them too. SiGe and interface energies are unchecked. So these values are this method's, and aren't known to be a real contact's.", "properties": {}}, "notes": ["every interface is clean and at 0 K; the search lets the outer 3 to 4 Å of each crystal mix, which for a reactive metal can take up most or all of the contact, as that may be only 11 Å thick", "the search is short and can miss the lowest arrangement, and the barriers have no image lowering or band bending", "the k-mesh is shifted to leave out the zone's centre, so states at a band's very edge aren't sampled; a negative barrier means that the Fermi level lies in the band, and its size is rough", "VASP supplied the band edges' small steps from the k-mesh to the true extrema, and the spin–orbit shift", "SiGe is an ordered crystal, which stands for the alloy with equal parts"], "caution": "Some of these results are doubtful; see the notes after them.", "electron_barrier_eV": 0.78, "hole_barrier_eV": 0.25, "hse06_band_gap_eV": 1.03, "interface_energy_J_per_m2": -0.7, "interface_energy_with_no_reservoir_J_per_m2": -0.37, "values_are": "means over the cells", "cells_without_a_result": 0, "barrier_standard_error_eV": 0.14, "barrier_standard_error_is": "from the difference between a cell's two interfaces", "chemical_potentials_against_the_elements_eV": {"Si": 0.01, "Ge": 0.01, "V": -0.84, "Rh": -0.27}, "cells": [{"contact_face": "(100)", "contact_strains_percent": [3.9, 3.9], "area_angstrom2": 76.9, "formula": "Ge41Rh71Si45V20", "electron_barrier_eV": 0.89, "hole_barrier_eV": 0.14, "interface_energy_J_per_m2": -0.84, "depth_of_the_deepest_atom_whose_bonding_differs_from_the_bulks_angstrom": 4.2, "k_mesh": [4, 4, 1], "largest_force_eV_per_angstrom": 0.117, "relaxation_settled": true, "thickest_mixed_layer_angstrom": 2.6, "contact_atoms": 91, "contact_atoms_over_3.6_angstrom_from_the_semiconductors": 43, "structure_from_the_learned_potential": {"lattice_angstrom": [[3.921, 7.841, 0.0], [-7.841, 3.921, 0.0], [-3.205, -1.415, 38.846]], "species": ["V", "V", "V", "Rh", "V", "Rh", "V", "Rh", "Rh", "Rh", "Si", "Rh", "Si", "Rh", "Si", "Rh", "Si", "Si", "Ge", "Rh", "Rh", "Rh", "Rh", "Rh", "Ge", "Rh", "Rh", "Ge", "Ge", "Ge", "Ge", "Si", "Si", "Si", "Si", "Si", "Ge", "Ge", "Ge", "Ge", "Ge", "Si", "Si", "Si", "Si", "Si", "Ge", "Ge", "Ge", "Ge", "Ge", "Si", "Si", "Si", "Si", "Si", "Ge", "Ge", "Ge", "Ge", "Ge", "Si", "Si", "Si", "Si", "Si", "Ge", "Ge", "Ge", "Ge", "Ge", "Si", "Si", "Si", "Si", "Si", "Ge", "Ge", "Ge", "Ge", "Ge", "Si", "Si", "Si", "Si", "Si", "Ge", "Ge", "Ge", "Ge", "Ge", "Si", "Si", "Si", "Si", "Si", "Ge", "Ge", "Rh", "Ge", "Rh", "Ge", "Rh", "Ge", "Rh", "Rh", "Rh", "Si", "Si", "Rh", "Rh", "Si", "Rh", "Rh", "Rh", "Si", "Si", "Rh", "Rh", "V", "Rh", "Rh", "V", "Rh", "V", "V", "V", "Rh", "Rh", "Rh", "Rh", "Rh", "Rh", "Rh", "Rh", "Rh", "Rh", "V", "V", "V", "V", "V", "Rh", "Rh", "Rh", "Rh", "Rh", "Rh", "Rh", "Rh", "Rh", "Rh", "Rh", "Rh", "Rh", "Rh", "Rh", "V", "V", "V", "V", "V", "Rh", "Rh", "Rh", "Rh", "Rh", "Rh", "Rh", "Rh", "Rh", "Rh", "Rh", "Rh", "Rh", "Rh", "Rh"], "cartesian_positions_angstrom": [[0.22, 5.742, -14.92], [3.411, 7.958, -14.924], [-5.14, 6.384, -14.774], [-5.758, 3.722, -14.597], [-2.578, 3.391, -14.593], [-2.374, 6.35, -14.6], [-2.122, 8.902, -14.693], [-0.072, 2.721, -14.502], [0.6, 8.66, -14.508], [-4.75, 9.05, -14.503], [1.406, 4.11, -13.131], [1.313, 6.595, -12.962], [-6.675, 5.193, -12.966], [-0.978, 4.775, -12.874], [-1.489, 1.266, -12.897], [-3.815, 4.8, -13.03], [-0.951, 7.241, -12.856], [-3.728, 7.508, -12.916], [-4.479, 2.379, -12.898], [-3.893, 11.008, -12.71], [-2.273, 8.916, -11.663], [-5.407, 6.414, -11.413], [-2.529, 2.682, -11.356], [2.624, 5.19, -11.117], [0.116, 3.884, -10.901], [-0.05, 1.47, -10.624], [-0.102, 6.297, -10.533], [-3.553, 4.835, -10.636], [-3.798, 10.844, -10.216], [-0.03, 8.763, -10.31], [-3.616, 7.544, -10.081], [-6.121, 5.838, -9.166], [1.672, 5.908, -9.083], [-1.825, 5.934, -9.047], [-1.79, 1.952, -9.137], [-1.912, 9.757, -9.045], [1.874, 3.905, -7.687], [-5.744, 3.942, -7.68], [1.967, 7.856, -7.656], [-1.916, 3.905, -7.66], [-2.03, 7.852, -7.537], [0.009, 7.849, -6.239], [-3.85, 3.923, -6.25], [-4.021, 7.84, -6.247], [0.056, -0.001, -6.297], [-0.01, 3.917, -6.227], [-3.921, 1.96, -4.852], [-3.921, 5.881, -4.852], [-3.921, 9.802, -4.852], [0.0, 1.96, -4.852], [0.0, 5.881, -4.852], [1.96, 5.881, -3.465], [-1.96, 1.96, -3.465], [-1.96, 5.881, -3.465], [-1.96, 9.802, -3.465], [-5.881, 5.881, -3.465], [1.96, 7.841, -2.079], [-1.96, 3.921, -2.079], [-1.96, 7.841, -2.079], [-5.881, 3.921, -2.079], [1.96, 3.921, -2.079], [-3.921, 7.841, -0.693], [0.0, 0.0, -0.693], [0.0, 3.921, -0.693], [0.0, 7.841, -0.693], [-3.921, 3.921, -0.693], [-3.921, 9.802, 0.693], [0.0, 1.96, 0.693], [0.0, 5.881, 0.693], [-3.921, 1.96, 0.693], [-3.921, 5.881, 0.693], [-1.96, 5.881, 2.079], [-1.96, 9.802, 2.079], [-5.881, 5.881, 2.079], [1.96, 5.881, 2.079], [-1.96, 1.96, 2.079], [-1.96, 7.841, 3.465], [-5.881, 3.921, 3.465], [1.96, 3.921, 3.465], [1.96, 7.841, 3.465], [-1.96, 3.921, 3.465], [0.0, 3.921, 4.852], [0.0, 7.841, 4.852], [-3.921, 3.921, 4.852], [-3.921, 7.841, 4.852], [0.0, 0.0, 4.852], [0.02, 5.856, 6.352], [-4.038, 1.969, 6.279], [-3.875, 5.874, 6.152], [-3.825, 9.825, 6.294], [-0.045, 1.96, 6.177], [-5.851, 5.931, 7.438], [2.09, 5.364, 7.671], [-2.029, 1.717, 7.596], [-2.048, 5.958, 7.739], [-1.952, 10.345, 7.88], [-2.083, 3.742, 8.842], [1.118, 7.48, 8.924], [-4.781, 10.062, 9.674], [-2.896, 7.862, 9.1], [-5.357, 7.389, 9.145], [-0.33, 0.696, 9.324], [-5.777, 4.509, 9.23], [0.173, 3.848, 9.705], [-0.799, 7.186, 10.341], [-2.015, 9.832, 10.261], [-3.09, 5.523, 10.222], [-0.045, 9.141, 11.229], [-4.482, 3.704, 11.198], [1.99, 7.997, 11.406], [0.474, 1.954, 11.298], [-5.048, 6.169, 11.313], [-2.184, 3.029, 11.361], [1.215, 5.256, 11.431], [-3.933, 8.226, 11.527], [-3.393, 11.259, 11.611], [-1.174, 5.256, 11.667], [-2.285, 6.801, 13.013], [-5.624, 4.626, 13.091], [0.324, 6.777, 13.238], [-4.79, 10.187, 13.206], [-0.218, 3.796, 13.263], [-2.114, 9.695, 13.285], [0.623, 9.368, 13.375], [-5.46, 7.612, 13.364], [-0.683, 1.271, 13.4], [-2.954, 4.28, 13.417], [-1.368, 5.44, 15.103], [-3.668, 8.597, 15.0], [1.789, 7.78, 15.11], [-4.516, 3.134, 15.056], [-6.835, 6.233, 15.108], [1.361, 5.107, 15.069], [-1.016, 8.175, 15.036], [-3.282, 11.339, 15.057], [-1.738, 2.736, 15.175], [-4.1, 5.901, 15.003], [0.208, 6.655, 16.947], [-2.138, 9.785, 16.887], [-0.509, 1.121, 16.928], [-2.956, 4.387, 16.902], [-5.294, 7.414, 16.918], [-0.122, 3.923, 16.922], [-2.56, 7.02, 16.887], [-4.86, 10.145, 16.884], [0.533, 9.346, 16.883], [-5.644, 4.704, 16.892], [-1.367, 5.466, 18.732], [-3.698, 8.602, 18.71], [1.783, 7.81, 18.706], [-4.49, 3.113, 18.72], [-6.843, 6.243, 18.74], [1.402, 5.077, 18.759], [-0.965, 8.202, 18.724], [-3.304, 11.351, 18.71], [-1.762, 2.714, 18.661], [-4.103, 5.851, 18.753], [0.192, 6.675, 20.51], [-2.158, 9.777, 20.518], [-0.549, 1.163, 20.528], [-2.895, 4.236, 20.507], [-5.215, 7.477, 20.525], [-0.244, 3.873, 20.539], [-2.522, 7.06, 20.547], [-4.842, 10.178, 20.549], [0.62, 9.398, 20.541], [-5.682, 4.641, 20.569], [-1.361, 5.474, 22.375], [-3.728, 8.61, 22.38], [1.797, 7.82, 22.328], [-4.524, 3.069, 22.39], [-6.854, 6.252, 22.336], [1.388, 5.023, 22.337], [-0.97, 8.216, 22.354], [-3.303, 11.321, 22.458], [-1.758, 2.702, 22.416], [-4.094, 5.921, 22.336]]}, "structure_relaxed_in_r2scan": {"lattice_angstrom": [[3.921, 7.841, 0.0], [-7.841, 3.921, 0.0], [-3.212, -1.397, 38.851]], "species": ["V", "V", "V", "Rh", "V", "Rh", "V", "Rh", "Rh", "Rh", "Si", "Rh", "Si", "Rh", "Si", "Rh", "Si", "Si", "Ge", "Rh", "Rh", "Rh", "Rh", "Rh", "Ge", "Rh", "Rh", "Ge", "Ge", "Ge", "Ge", "Si", "Si", "Si", "Si", "Si", "Ge", "Ge", "Ge", "Ge", "Ge", "Si", "Si", "Si", "Si", "Si", "Ge", "Ge", "Ge", "Ge", "Ge", "Si", "Si", "Si", "Si", "Si", "Ge", "Ge", "Ge", "Ge", "Ge", "Si", "Si", "Si", "Si", "Si", "Ge", "Ge", "Ge", "Ge", "Ge", "Si", "Si", "Si", "Si", "Si", "Ge", "Ge", "Ge", "Ge", "Ge", "Si", "Si", "Si", "Si", "Si", "Ge", "Ge", "Ge", "Ge", "Ge", "Si", "Si", "Si", "Si", "Si", "Ge", "Ge", "Rh", "Ge", "Rh", "Ge", "Rh", "Ge", "Rh", "Rh", "Rh", "Si", "Si", "Rh", "Rh", "Si", "Rh", "Rh", "Rh", "Si", "Si", "Rh", "Rh", "V", "Rh", "Rh", "V", "Rh", "V", "V", "V", "Rh", "Rh", "Rh", "Rh", "Rh", "Rh", "Rh", "Rh", "Rh", "Rh", "V", "V", "V", "V", "V", "Rh", "Rh", "Rh", "Rh", "Rh", "Rh", "Rh", "Rh", "Rh", "Rh", "Rh", "Rh", "Rh", "Rh", "Rh", "V", "V", "V", "V", "V", "Rh", "Rh", "Rh", "Rh", "Rh", "Rh", "Rh", "Rh", "Rh", "Rh", "Rh", "Rh", "Rh", "Rh", "Rh"], "cartesian_positions_angstrom": [[0.215, 5.711, -14.952], [3.406, 7.954, -14.944], [-5.111, 6.348, -14.748], [-5.75, 3.703, -14.6], [-2.572, 3.395, -14.589], [-2.416, 6.304, -14.615], [-2.131, 8.879, -14.694], [-0.072, 2.74, -14.526], [0.649, 8.594, -14.544], [-4.739, 9.078, -14.548], [1.445, 4.078, -13.124], [1.312, 6.503, -12.935], [-6.688, 5.18, -12.992], [-0.955, 4.793, -12.858], [-1.505, 1.271, -12.929], [-3.8, 4.743, -13.009], [-0.952, 7.235, -12.909], [-3.736, 7.529, -12.934], [-4.476, 2.319, -12.941], [-3.92, 10.996, -12.697], [-2.322, 8.93, -11.635], [-5.401, 6.398, -11.445], [-2.5, 2.669, -11.35], [2.675, 5.21, -11.056], [0.13, 3.876, -10.899], [-0.029, 1.45, -10.631], [-0.102, 6.314, -10.557], [-3.563, 4.806, -10.612], [-3.757, 10.855, -10.205], [-0.047, 8.791, -10.352], [-3.629, 7.472, -10.045], [-6.115, 5.85, -9.161], [1.62, 5.901, -9.051], [-1.775, 5.947, -9.023], [-1.75, 1.972, -9.138], [-1.855, 9.778, -9.012], [1.867, 3.911, -7.673], [-5.764, 3.965, -7.661], [1.955, 7.865, -7.657], [-1.921, 3.917, -7.659], [-2.022, 7.853, -7.535], [0.011, 7.851, -6.223], [-3.857, 3.925, -6.24], [-4.011, 7.841, -6.238], [0.039, 0.004, -6.279], [-0.014, 3.914, -6.21], [-3.921, 1.96, -4.852], [-3.921, 5.881, -4.852], [-3.921, 9.802, -4.852], [0.0, 1.96, -4.852], [0.0, 5.881, -4.852], [1.96, 5.881, -3.465], [-1.96, 1.96, -3.465], [-1.96, 5.881, -3.465], [-1.96, 9.802, -3.465], [-5.881, 5.881, -3.465], [1.96, 7.841, -2.079], [-1.96, 3.921, -2.079], [-1.96, 7.841, -2.079], [-5.881, 3.921, -2.079], [1.96, 3.921, -2.079], [-3.921, 7.841, -0.693], [0.0, 0.0, -0.693], [0.0, 3.921, -0.693], [0.0, 7.841, -0.693], [-3.921, 3.921, -0.693], [-3.921, 9.802, 0.693], [0.0, 1.96, 0.693], [0.0, 5.881, 0.693], [-3.921, 1.96, 0.693], [-3.921, 5.881, 0.693], [-1.96, 5.881, 2.079], [-1.96, 9.802, 2.079], [-5.881, 5.881, 2.079], [1.96, 5.881, 2.079], [-1.96, 1.96, 2.079], [-1.96, 7.841, 3.465], [-5.881, 3.921, 3.465], [1.96, 3.921, 3.465], [1.96, 7.841, 3.465], [-1.96, 3.921, 3.465], [0.0, 3.921, 4.852], [0.0, 7.841, 4.852], [-3.921, 3.921, 4.852], [-3.921, 7.841, 4.852], [0.0, 0.0, 4.852], [0.034, 5.868, 6.352], [-4.044, 1.967, 6.278], [-3.899, 5.875, 6.134], [-3.824, 9.823, 6.294], [-0.022, 1.966, 6.177], [-5.847, 5.926, 7.455], [2.104, 5.337, 7.672], [-2.019, 1.735, 7.59], [-2.072, 5.935, 7.671], [-1.944, 10.357, 7.884], [-2.068, 3.76, 8.838], [1.098, 7.494, 8.939], [-4.813, 10.06, 9.694], [-2.804, 7.83, 9.061], [-5.317, 7.402, 9.164], [-0.352, 0.698, 9.345], [-5.803, 4.494, 9.246], [0.188, 3.839, 9.703], [-0.763, 7.182, 10.436], [-2.036, 9.807, 10.311], [-3.07, 5.526, 10.194], [-0.039, 9.172, 11.245], [-4.479, 3.716, 11.196], [1.973, 7.962, 11.417], [0.517, 1.979, 11.285], [-5.01, 6.15, 11.328], [-2.181, 3.026, 11.372], [1.192, 5.254, 11.398], [-3.994, 8.249, 11.526], [-3.407, 11.26, 11.641], [-1.217, 5.251, 11.702], [-2.291, 6.881, 13.034], [-5.633, 4.646, 13.123], [0.313, 6.8, 13.249], [-4.834, 10.179, 13.238], [-0.21, 3.794, 13.254], [-2.084, 9.7, 13.282], [0.637, 9.37, 13.389], [-5.452, 7.572, 13.413], [-0.685, 1.264, 13.386], [-2.968, 4.274, 13.434], [-1.384, 5.442, 15.084], [-3.647, 8.593, 14.971], [1.791, 7.78, 15.115], [-4.521, 3.136, 15.03], [-6.84, 6.228, 15.108], [1.338, 5.113, 15.049], [-1.003, 8.172, 15.038], [-3.275, 11.325, 15.056], [-1.738, 2.743, 15.131], [-4.1, 5.907, 14.996], [0.218, 6.654, 16.944], [-2.132, 9.784, 16.895], [-0.521, 1.133, 16.93], [-2.933, 4.352, 16.903], [-5.299, 7.416, 16.923], [-0.15, 3.92, 16.92], [-2.562, 7.036, 16.885], [-4.873, 10.134, 16.878], [0.553, 9.357, 16.887], [-5.644, 4.692, 16.883], [-1.373, 5.47, 18.725], [-3.698, 8.599, 18.717], [1.774, 7.806, 18.714], [-4.488, 3.112, 18.727], [-6.846, 6.245, 18.74], [1.403, 5.069, 18.752], [-0.965, 8.202, 18.726], [-3.312, 11.349, 18.706], [-1.76, 2.72, 18.695], [-4.106, 5.842, 18.736], [0.195, 6.671, 20.511], [-2.164, 9.775, 20.516], [-0.549, 1.151, 20.528], [-2.901, 4.24, 20.505], [-5.215, 7.463, 20.524], [-0.235, 3.886, 20.548], [-2.547, 7.04, 20.555], [-4.839, 10.17, 20.555], [0.618, 9.404, 20.558], [-5.685, 4.643, 20.574], [-1.364, 5.473, 22.393], [-3.735, 8.596, 22.394], [1.81, 7.829, 22.357], [-4.534, 3.06, 22.398], [-6.848, 6.266, 22.337], [1.39, 5.025, 22.352], [-0.958, 8.203, 22.348], [-3.306, 11.312, 22.458], [-1.758, 2.7, 22.435], [-4.103, 5.925, 22.386]]}}, {"contact_face": "(100)", "contact_strains_percent": [3.9, 3.9], "area_angstrom2": 61.5, "formula": "Ge32Rh57Si37V16", "electron_barrier_eV": 0.63, "hole_barrier_eV": 0.4, "interface_energy_J_per_m2": -0.75, "rough_electron_barriers_at_the_semiconductors_upper_and_lower_faces_from_the_field_in_its_middle_eV": [0.22, 1.05], "depth_of_the_deepest_atom_whose_bonding_differs_from_the_bulks_angstrom": 5.6, "k_mesh": [4, 4, 1], "largest_force_eV_per_angstrom": 0.08, "relaxation_settled": true, "thickest_mixed_layer_angstrom": 3.4, "contact_atoms": 73, "contact_atoms_over_3.6_angstrom_from_the_semiconductors": 39, "structure_from_the_learned_potential": {"lattice_angstrom": [[7.841, 0.0, 0.0], [0.0, 7.841, 0.0], [-0.975, 0.0, 38.708]], "species": ["V", "V", "V", "V", "Rh", "Rh", "Rh", "Rh", "Si", "Si", "Si", "Si", "Si", "Rh", "Rh", "Rh", "Rh", "Rh", "Ge", "Ge", "Rh", "Ge", "Ge", "Rh", "Si", "Si", "Si", "Si", "Ge", "Ge", "Ge", "Ge", "Si", "Si", "Si", "Si", "Ge", "Ge", "Ge", "Ge", "Si", "Si", "Si", "Si", "Ge", "Ge", "Ge", "Ge", "Si", "Si", "Si", "Si", "Ge", "Ge", "Ge", "Ge", "Si", "Si", "Si", "Si", "Ge", "Ge", "Ge", "Ge", "Si", "Si", "Si", "Si", "Ge", "Ge", "Ge", "Ge", "Si", "Si", "Si", "Si", "Rh", "Rh", "Ge", "Ge", "Ge", "Ge", "Si", "Si", "Si", "Si", "Rh", "Rh", "Rh", "Rh", "Rh", "Rh", "Rh", "Rh", "V", "V", "V", "V", "Rh", "Rh", "Rh", "Rh", "Rh", "Rh", "Rh", "Rh", "Rh", "Rh", "Rh", "Rh", "V", "V", "V", "V", "Rh", "Rh", "Rh", "Rh", "Rh", "Rh", "Rh", "Rh", "Rh", "Rh", "Rh", "Rh", "V", "V", "V", "V", "Rh", "Rh", "Rh", "Rh", "Rh", "Rh", "Rh", "Rh", "Rh", "Rh", "Rh", "Rh"], "cartesian_positions_angstrom": [[6.869, 1.963, -14.448], [6.757, 5.879, -14.406], [3.097, 5.88, -14.361], [2.82, 1.958, -14.288], [0.969, 7.773, -14.121], [0.968, 3.988, -14.12], [4.899, 7.776, -14.031], [4.905, 3.988, -14.032], [1.08, 5.882, -12.72], [2.906, 0.039, -12.698], [2.91, 3.878, -12.698], [6.884, -0.035, -12.62], [6.888, 3.958, -12.61], [0.41, 1.959, -12.351], [5.506, 1.961, -12.122], [5.682, 5.883, -11.809], [3.014, 5.881, -11.259], [2.856, 1.956, -11.207], [4.567, 7.82, -10.625], [4.561, 3.944, -10.62], [0.351, 5.875, -10.503], [0.94, 0.392, -10.325], [0.95, 3.523, -10.317], [4.955, 1.962, -9.242], [6.263, 5.883, -9.192], [2.124, 5.884, -8.997], [7.027, 1.965, -10.162], [2.579, 1.965, -8.765], [5.81, 7.891, -7.774], [5.81, 3.873, -7.774], [2.009, 3.964, -7.517], [2.006, 7.807, -7.52], [3.985, 3.943, -6.21], [3.983, -0.021, -6.211], [-0.055, 3.906, -6.298], [-0.056, 0.016, -6.298], [3.921, 5.881, -4.852], [3.921, 1.96, -4.852], [0.0, 5.881, -4.852], [0.0, 1.96, -4.852], [5.881, 1.96, -3.465], [5.881, 5.881, -3.465], [1.96, 1.96, -3.465], [1.96, 5.881, -3.465], [5.881, 3.921, -2.079], [5.881, 0.0, -2.079], [1.96, 3.921, -2.079], [1.96, 0.0, -2.079], [0.0, 0.0, -0.693], [0.0, 3.921, -0.693], [3.921, 0.0, -0.693], [3.921, 3.921, -0.693], [0.0, 1.96, 0.693], [0.0, 5.881, 0.693], [3.921, 1.96, 0.693], [3.921, 5.881, 0.693], [1.96, 5.881, 2.079], [1.96, 1.96, 2.079], [5.881, 5.881, 2.079], [5.881, 1.96, 2.079], [1.96, 0.0, 3.465], [1.96, 3.921, 3.465], [5.881, 0.0, 3.465], [5.881, 3.921, 3.465], [3.921, 3.921, 4.852], [3.921, 0.0, 4.852], [7.841, 3.921, 4.852], [7.841, 0.0, 4.852], [3.919, 5.88, 6.19], [3.922, 1.959, 6.26], [7.84, 5.88, 6.188], [7.841, 1.959, 6.271], [5.878, 5.873, 7.576], [1.958, 5.874, 7.578], [5.872, 1.956, 7.674], [1.97, 1.956, 7.674], [3.922, 5.871, 8.974], [7.841, 5.87, 8.93], [1.953, -0.006, 9.062], [5.886, -0.005, 9.061], [5.889, 3.91, 9.064], [1.956, 3.911, 9.065], [3.92, 4.017, 10.572], [7.837, 3.848, 10.556], [3.918, 7.734, 10.57], [7.836, 7.904, 10.555], [5.88, 0.025, 11.822], [1.955, 3.884, 11.817], [5.882, 3.886, 11.824], [1.954, 0.026, 11.818], [3.92, 5.876, 11.992], [-0.001, 5.876, 11.739], [3.92, 1.955, 11.74], [-0.003, 1.955, 12.034], [5.708, 1.958, 13.586], [2.126, 1.955, 13.587], [1.802, 5.879, 13.592], [6.04, 5.875, 13.593], [3.915, 7.982, 13.687], [7.84, 7.676, 13.689], [3.914, 3.771, 13.687], [7.842, 4.078, 13.689], [3.917, 1.957, 15.648], [3.919, 5.878, 15.324], [7.838, 1.957, 15.313], [7.838, 5.878, 15.655], [1.96, 3.922, 15.483], [1.959, 7.835, 15.481], [5.878, 3.922, 15.476], [5.879, 7.836, 15.478], [1.781, 1.958, 17.226], [2.141, 5.877, 17.233], [6.055, 1.957, 17.226], [5.704, 5.878, 17.231], [3.923, 4.056, 17.268], [3.922, 7.7, 17.267], [7.834, 3.779, 17.264], [7.836, 7.977, 17.264], [3.923, 1.958, 18.929], [3.917, 5.879, 19.228], [7.83, 1.958, 19.214], [7.845, 5.879, 18.932], [1.959, 3.914, 19.07], [1.959, 7.844, 19.072], [5.881, 3.918, 19.089], [5.88, 7.84, 19.087], [2.113, 1.96, 20.822], [1.793, 5.879, 20.824], [5.707, 1.958, 20.818], [6.067, 5.881, 20.806], [3.908, 3.794, 20.884], [3.909, 7.963, 20.885], [7.853, 4.018, 20.878], [7.851, 7.74, 20.877], [3.845, 1.96, 22.819], [3.942, 5.879, 22.617], [7.876, 1.959, 22.631], [7.843, 5.88, 22.747], [1.962, 3.929, 22.715], [1.962, 7.83, 22.713], [5.878, 3.911, 22.69], [5.878, 7.849, 22.693]]}, "structure_relaxed_in_r2scan": {"lattice_angstrom": [[7.841, 0.0, 0.0], [0.0, 7.841, 0.0], [-0.929, -0.004, 38.804]], "species": ["V", "V", "V", "V", "Rh", "Rh", "Rh", "Rh", "Si", "Si", "Si", "Si", "Si", "Rh", "Rh", "Rh", "Rh", "Rh", "Ge", "Ge", "Rh", "Ge", "Ge", "Rh", "Si", "Si", "Si", "Si", "Ge", "Ge", "Ge", "Ge", "Si", "Si", "Si", "Si", "Ge", "Ge", "Ge", "Ge", "Si", "Si", "Si", "Si", "Ge", "Ge", "Ge", "Ge", "Si", "Si", "Si", "Si", "Ge", "Ge", "Ge", "Ge", "Si", "Si", "Si", "Si", "Ge", "Ge", "Ge", "Ge", "Si", "Si", "Si", "Si", "Ge", "Ge", "Ge", "Ge", "Si", "Si", "Si", "Si", "Rh", "Rh", "Ge", "Ge", "Ge", "Ge", "Si", "Si", "Si", "Si", "Rh", "Rh", "Rh", "Rh", "Rh", "Rh", "Rh", "Rh", "V", "V", "V", "V", "Rh", "Rh", "Rh", "Rh", "Rh", "Rh", "Rh", "Rh", "Rh", "Rh", "Rh", "Rh", "V", "V", "V", "V", "Rh", "Rh", "Rh", "Rh", "Rh", "Rh", "Rh", "Rh", "Rh", "Rh", "Rh", "Rh", "V", "V", "V", "V", "Rh", "Rh", "Rh", "Rh", "Rh", "Rh", "Rh", "Rh", "Rh", "Rh", "Rh", "Rh"], "cartesian_positions_angstrom": [[6.8, 1.962, -14.524], [6.732, 5.882, -14.415], [2.99, 5.882, -14.404], [2.782, 1.962, -14.289], [0.919, 7.753, -14.16], [0.919, 4.011, -14.16], [4.866, 7.779, -14.066], [4.866, 3.986, -14.066], [0.992, 5.882, -12.699], [2.861, 0.025, -12.722], [2.862, 3.898, -12.722], [6.832, -0.008, -12.665], [6.833, 3.931, -12.664], [0.391, 1.961, -12.367], [5.49, 1.962, -12.147], [5.732, 5.882, -11.764], [2.994, 5.882, -11.31], [2.857, 1.961, -11.221], [4.584, 7.803, -10.659], [4.584, 3.962, -10.658], [0.372, 5.88, -10.453], [0.996, 0.384, -10.382], [0.996, 3.536, -10.381], [4.964, 1.961, -9.298], [6.292, 5.882, -9.159], [2.166, 5.881, -8.982], [7.063, 1.96, -10.167], [2.616, 1.961, -8.748], [5.802, 7.914, -7.793], [5.802, 3.849, -7.792], [2.016, 3.966, -7.499], [2.015, 7.798, -7.5], [4.0, 3.94, -6.2], [4.0, -0.019, -6.2], [-0.066, 3.896, -6.3], [-0.066, 0.025, -6.3], [3.921, 5.881, -4.852], [3.921, 1.96, -4.852], [0.0, 5.881, -4.852], [0.0, 1.96, -4.852], [5.881, 1.96, -3.465], [5.881, 5.881, -3.465], [1.96, 1.96, -3.465], [1.96, 5.881, -3.465], [5.881, 3.921, -2.079], [5.881, 0.0, -2.079], [1.96, 3.921, -2.079], [1.96, 0.0, -2.079], [0.0, 0.0, -0.693], [0.0, 3.921, -0.693], [3.921, 0.0, -0.693], [3.921, 3.921, -0.693], [0.0, 1.96, 0.693], [0.0, 5.881, 0.693], [3.921, 1.96, 0.693], [3.921, 5.881, 0.693], [1.96, 5.881, 2.079], [1.96, 1.96, 2.079], [5.881, 5.881, 2.079], [5.881, 1.96, 2.079], [1.96, 0.0, 3.465], [1.96, 3.921, 3.465], [5.881, 0.0, 3.465], [5.881, 3.921, 3.465], [3.921, 3.921, 4.852], [3.921, 0.0, 4.852], [7.841, 3.921, 4.852], [7.841, 0.0, 4.852], [3.918, 5.881, 6.185], [3.919, 1.96, 6.27], [7.84, 5.88, 6.196], [7.84, 1.96, 6.265], [5.867, 5.88, 7.589], [1.97, 5.881, 7.591], [5.882, 1.959, 7.669], [1.957, 1.96, 7.67], [3.92, 5.874, 9.013], [7.837, 5.874, 8.95], [1.947, -0.013, 9.038], [5.889, -0.013, 9.037], [5.889, 3.93, 9.037], [1.947, 3.932, 9.038], [3.919, 3.98, 10.562], [7.837, 3.882, 10.555], [3.919, 7.774, 10.559], [7.837, 7.873, 10.553], [5.877, 0.01, 11.828], [1.957, 3.903, 11.824], [5.877, 3.904, 11.828], [1.957, 0.01, 11.824], [3.918, 5.878, 11.934], [-0.004, 5.878, 11.79], [3.916, 1.956, 11.778], [-0.002, 1.957, 11.925], [5.766, 1.957, 13.553], [2.067, 1.957, 13.553], [1.854, 5.878, 13.565], [5.982, 5.878, 13.566], [3.916, 7.932, 13.684], [7.841, 7.757, 13.682], [3.917, 3.823, 13.684], [7.841, 3.998, 13.682], [3.919, 1.957, 15.566], [3.917, 5.878, 15.411], [7.84, 1.957, 15.417], [7.833, 5.878, 15.561], [1.958, 3.921, 15.491], [1.958, 7.835, 15.491], [5.877, 3.922, 15.49], [5.877, 7.834, 15.49], [1.823, 1.957, 17.234], [2.095, 5.878, 17.235], [6.017, 1.957, 17.231], [5.748, 5.878, 17.239], [3.919, 3.998, 17.288], [3.919, 7.757, 17.288], [7.836, 3.842, 17.283], [7.836, 7.913, 17.284], [3.915, 1.957, 19.062], [3.906, 5.878, 19.201], [7.826, 1.957, 19.182], [7.844, 5.878, 19.073], [1.954, 3.921, 19.133], [1.954, 7.835, 19.133], [5.874, 3.909, 19.141], [5.874, 7.847, 19.141], [2.066, 1.957, 20.831], [1.841, 5.878, 20.863], [5.755, 1.957, 20.846], [6.001, 5.878, 20.818], [3.91, 3.848, 20.951], [3.91, 7.908, 20.951], [7.838, 3.954, 20.946], [7.838, 7.802, 20.946], [3.829, 1.957, 22.872], [3.918, 5.878, 22.772], [7.879, 1.957, 22.779], [7.828, 5.878, 22.794], [1.959, 3.913, 22.802], [1.959, 7.842, 22.802], [5.863, 3.931, 22.786], [5.863, 7.825, 22.786]]}}, {"contact_face": "(111)", "contact_strains_percent": [3.9, -0.0], "area_angstrom2": 76.9, "formula": "Ge45Rh59Si51V16", "electron_barrier_eV": 0.83, "hole_barrier_eV": 0.21, "interface_energy_J_per_m2": -0.52, "rough_electron_barriers_at_the_semiconductors_upper_and_lower_faces_from_the_field_in_its_middle_eV": [0.96, 0.7], "k_mesh": [6, 2, 1], "largest_force_eV_per_angstrom": 0.099, "relaxation_settled": true, "thickest_mixed_layer_angstrom": 4.6, "contact_atoms": 75, "contact_atoms_over_3.6_angstrom_from_the_semiconductors": 32, "structure_from_the_learned_potential": {"lattice_angstrom": [[3.921, 3.921, 0.0], [-11.762, 7.841, 0.0], [3.443, -1.254, 39.181]], "species": ["V", "V", "V", "Rh", "Rh", "Rh", "Rh", "Rh", "Rh", "Rh", "Rh", "Rh", "Si", "Si", "Si", "Si", "Si", "Rh", "Rh", "Rh", "V", "Rh", "Rh", "Rh", "Ge", "Ge", "Ge", "Ge", "Ge", "Si", "Si", "Si", "Si", "Si", "Ge", "Ge", "Ge", "Ge", "Ge", "Si", "Si", "Si", "Si", "Si", "Ge", "Ge", "Ge", "Ge", "Ge", "Si", "Si", "Si", "Si", "Si", "Ge", "Ge", "Ge", "Ge", "Ge", "Si", "Si", "Si", "Si", "Si", "Ge", "Ge", "Ge", "Ge", "Ge", "Si", "Si", "Si", "Si", "Si", "Ge", "Ge", "Ge", "Ge", "Ge", "Si", "Si", "Si", "Si", "Si", "Ge", "Ge", "Ge", "Ge", "Ge", "Si", "Si", "Si", "Si", "Si", "Ge", "Ge", "Ge", "Ge", "Ge", "Si", "Si", "Si", "Si", "Si", "Si", "Ge", "Rh", "Ge", "Ge", "Ge", "Rh", "Rh", "Rh", "Rh", "Rh", "Rh", "Rh", "Si", "Si", "Ge", "Si", "Si", "Rh", "Rh", "Rh", "Rh", "Rh", "Rh", "Rh", "Rh", "Rh", "V", "Si", "V", "V", "V", "V", "V", "Rh", "Rh", "Rh", "Rh", "Rh", "Rh", "Rh", "Rh", "Rh", "V", "V", "V", "Rh", "Rh", "Rh", "Rh", "Rh", "Rh", "Rh", "Rh", "Rh", "V", "V", "V", "Rh", "Rh", "Rh", "Rh", "Rh", "Rh", "Rh", "Rh", "Rh"], "cartesian_positions_angstrom": [[-2.386, 3.876, -14.544], [-8.806, 10.477, -14.432], [-7.539, 5.132, -14.456], [-10.916, 8.392, -14.46], [-3.057, 6.353, -14.403], [-5.624, 6.998, -14.344], [-1.722, 1.214, -14.374], [-4.989, 4.465, -14.333], [-0.401, 5.778, -14.283], [0.194, 3.134, -14.316], [-6.22, 9.718, -14.313], [-8.229, 7.771, -14.218], [-1.802, 6.936, -12.553], [-10.013, 7.322, -12.525], [-6.354, 8.252, -12.531], [-1.352, 2.616, -12.481], [1.135, 4.187, -12.404], [-4.024, 7.712, -12.168], [-3.546, 3.63, -12.062], [-0.431, 0.39, -12.008], [-5.902, 5.651, -12.089], [1.983, 1.948, -12.383], [-0.951, 4.78, -11.584], [-8.137, 7.81, -11.257], [-3.741, 5.69, -10.69], [-7.965, 10.19, -10.518], [-7.939, 5.527, -10.495], [-0.083, 2.189, -10.305], [0.281, 6.191, -10.11], [-5.852, 5.797, -9.23], [-9.805, 9.876, -9.028], [-1.903, 5.794, -9.107], [-5.967, 9.807, -9.14], [-1.821, 1.992, -8.717], [-5.898, 3.897, -7.738], [-5.914, 7.789, -7.773], [-9.787, 7.841, -7.697], [1.972, 3.884, -7.511], [-1.96, 4.001, -7.509], [0.053, -0.007, -6.226], [-3.948, 7.833, -6.314], [-7.829, 7.83, -6.29], [-0.002, 3.936, -6.176], [-3.983, 3.928, -6.245], [0.0, 1.96, -4.852], [-7.841, 5.881, -4.852], [-7.841, 9.802, -4.852], [0.0, 5.881, -4.852], [-3.921, 5.881, -4.852], [-5.881, 9.802, -3.465], [-1.96, 5.881, -3.465], [-5.881, 5.881, -3.465], [1.96, 1.96, -3.465], [-1.96, 1.96, -3.465], [-9.802, 7.841, -2.079], [-5.881, 3.921, -2.079], [-5.881, 7.841, -2.079], [1.96, 3.921, -2.079], [-1.96, 3.921, -2.079], [-3.921, 7.841, -0.693], [0.0, 3.921, -0.693], [-3.921, 3.921, -0.693], [-7.841, 7.841, -0.693], [0.0, 0.0, -0.693], [-7.841, 5.881, 0.693], [0.0, 5.881, 0.693], [-3.921, 5.881, 0.693], [-7.841, 9.802, 0.693], [0.0, 1.96, 0.693], [-1.96, 5.881, 2.079], [1.96, 1.96, 2.079], [-1.96, 1.96, 2.079], [-5.881, 5.881, 2.079], [-5.881, 9.802, 2.079], [-5.881, 3.921, 3.465], [1.96, 3.921, 3.465], [-1.96, 3.921, 3.465], [-5.881, 7.841, 3.465], [-9.802, 7.841, 3.465], [0.0, 3.921, 4.852], [-7.841, 7.841, 4.852], [0.0, 0.0, 4.852], [-3.921, 3.921, 4.852], [-3.921, 7.841, 4.852], [-0.022, 5.878, 6.262], [-7.87, 9.804, 6.236], [-0.001, 1.955, 6.249], [-3.906, 5.878, 6.256], [-7.801, 5.883, 6.234], [-5.876, 9.826, 7.553], [-1.966, 1.923, 7.634], [-5.852, 5.881, 7.668], [1.944, 1.965, 7.672], [-1.975, 5.859, 7.699], [-5.863, 7.918, 8.964], [-9.793, 7.79, 9.006], [-1.964, 3.855, 9.046], [1.921, 3.921, 9.083], [-5.887, 3.922, 9.102], [-7.801, 7.865, 10.354], [-3.961, 8.058, 10.428], [-7.822, 11.704, 10.421], [-3.911, 3.706, 10.477], [-0.053, 3.956, 10.556], [0.297, 1.858, 11.738], [-8.043, 9.715, 11.817], [-0.59, 5.816, 11.846], [-7.586, 6.065, 11.914], [-4.292, 6.299, 11.947], [-2.148, 2.112, 12.154], [-3.066, 4.344, 12.64], [-9.847, 9.316, 13.434], [-5.913, 6.059, 13.785], [-8.812, 6.696, 13.924], [-2.905, 6.818, 13.979], [-7.164, 8.934, 13.991], [-0.716, 1.409, 14.041], [-4.79, 4.008, 14.144], [-7.148, 11.298, 14.201], [1.391, 3.654, 14.112], [-1.354, 4.813, 14.202], [-4.836, 8.265, 14.212], [0.648, 6.046, 14.374], [-2.961, 4.532, 15.985], [-0.157, 3.786, 15.987], [-7.809, 5.58, 16.14], [-6.007, 7.643, 16.201], [2.706, 3.131, 16.075], [-6.438, 10.292, 16.241], [-1.074, 6.66, 16.269], [0.791, 1.191, 16.212], [-8.572, 8.264, 16.079], [-5.429, 5.176, 16.378], [-3.521, 7.034, 16.347], [-1.901, 1.792, 16.331], [-5.387, 9.162, 18.321], [-4.085, 3.891, 18.447], [1.166, 2.642, 18.288], [-10.064, 7.84, 18.388], [-4.87, 6.488, 18.384], [0.346, 5.224, 18.261], [-8.067, 9.761, 18.314], [-2.832, 8.424, 18.356], [-1.566, 3.246, 18.256], [-7.488, 7.106, 18.366], [-2.299, 5.768, 18.4], [3.019, 4.525, 18.322], [-6.393, 6.059, 20.525], [-1.112, 4.786, 20.462], [-7.662, 11.267, 20.448], [-6.992, 8.653, 20.502], [-1.774, 7.362, 20.535], [-0.448, 2.155, 20.439], [-8.98, 6.729, 20.521], [-3.758, 5.423, 20.548], [1.498, 4.126, 20.466], [-4.372, 8.035, 20.52], [-3.074, 2.803, 20.458], [-9.591, 9.366, 20.5], [-3.334, 6.866, 22.71], [-1.978, 1.651, 22.75], [-8.491, 8.238, 22.615], [-7.815, 5.605, 22.629], [-2.622, 4.28, 22.648], [2.61, 3.025, 22.666], [-5.846, 7.584, 22.688], [-0.659, 6.272, 22.656], [0.623, 1.048, 22.652], [-5.201, 4.984, 22.716], [-0.022, 3.642, 22.609], [-6.558, 10.174, 22.654]]}, "structure_relaxed_in_r2scan": {"lattice_angstrom": [[3.921, 3.921, 0.0], [-11.762, 7.841, 0.0], [3.394, -1.214, 39.15]], "species": ["V", "V", "V", "Rh", "Rh", "Rh", "Rh", "Rh", "Rh", "Rh", "Rh", "Rh", "Si", "Si", "Si", "Si", "Si", "Rh", "Rh", "Rh", "V", "Rh", "Rh", "Rh", "Ge", "Ge", "Ge", "Ge", "Ge", "Si", "Si", "Si", "Si", "Si", "Ge", "Ge", "Ge", "Ge", "Ge", "Si", "Si", "Si", "Si", "Si", "Ge", "Ge", "Ge", "Ge", "Ge", "Si", "Si", "Si", "Si", "Si", "Ge", "Ge", "Ge", "Ge", "Ge", "Si", "Si", "Si", "Si", "Si", "Ge", "Ge", "Ge", "Ge", "Ge", "Si", "Si", "Si", "Si", "Si", "Ge", "Ge", "Ge", "Ge", "Ge", "Si", "Si", "Si", "Si", "Si", "Ge", "Ge", "Ge", "Ge", "Ge", "Si", "Si", "Si", "Si", "Si", "Ge", "Ge", "Ge", "Ge", "Ge", "Si", "Si", "Si", "Si", "Si", "Si", "Ge", "Rh", "Ge", "Ge", "Ge", "Rh", "Rh", "Rh", "Rh", "Rh", "Rh", "Rh", "Si", "Si", "Ge", "Si", "Si", "Rh", "Rh", "Rh", "Rh", "Rh", "Rh", "Rh", "Rh", "Rh", "V", "Si", "V", "V", "V", "V", "V", "Rh", "Rh", "Rh", "Rh", "Rh", "Rh", "Rh", "Rh", "Rh", "V", "V", "V", "Rh", "Rh", "Rh", "Rh", "Rh", "Rh", "Rh", "Rh", "Rh", "V", "V", "V", "Rh", "Rh", "Rh", "Rh", "Rh", "Rh", "Rh", "Rh", "Rh"], "cartesian_positions_angstrom": [[-2.356, 3.818, -14.526], [-8.792, 10.416, -14.377], [-7.512, 5.094, -14.437], [-10.883, 8.343, -14.436], [-3.029, 6.27, -14.343], [-5.555, 6.968, -14.335], [-1.675, 1.153, -14.365], [-5.029, 4.401, -14.361], [-0.353, 5.729, -14.203], [0.245, 3.083, -14.307], [-6.216, 9.676, -14.309], [-8.187, 7.707, -14.179], [-1.709, 6.802, -12.488], [-9.981, 7.278, -12.499], [-6.292, 8.201, -12.53], [-1.348, 2.596, -12.5], [1.117, 4.147, -12.345], [-3.956, 7.67, -12.118], [-3.549, 3.951, -12.152], [-0.422, 0.361, -12.018], [-5.898, 5.563, -12.148], [1.986, 1.912, -12.338], [-0.958, 4.656, -11.423], [-8.077, 7.757, -11.259], [-3.872, 5.766, -10.514], [-7.982, 10.148, -10.515], [-7.893, 5.478, -10.436], [-0.102, 2.209, -10.31], [0.293, 6.341, -10.301], [-5.897, 5.804, -9.096], [-9.832, 9.879, -9.012], [-1.886, 5.782, -9.134], [-5.964, 9.812, -9.123], [-1.888, 2.022, -8.781], [-5.861, 3.86, -7.699], [-5.914, 7.817, -7.721], [-9.814, 7.85, -7.686], [1.941, 3.923, -7.544], [-1.948, 4.0, -7.522], [0.019, -0.003, -6.236], [-3.934, 7.83, -6.297], [-7.848, 7.837, -6.271], [0.001, 3.935, -6.179], [-3.947, 3.926, -6.23], [0.0, 1.96, -4.852], [-7.841, 5.881, -4.852], [-7.841, 9.802, -4.852], [0.0, 5.881, -4.852], [-3.921, 5.881, -4.852], [-5.881, 9.802, -3.465], [-1.96, 5.881, -3.465], [-5.881, 5.881, -3.465], [1.96, 1.96, -3.465], [-1.96, 1.96, -3.465], [-9.802, 7.841, -2.079], [-5.881, 3.921, -2.079], [-5.881, 7.841, -2.079], [1.96, 3.921, -2.079], [-1.96, 3.921, -2.079], [-3.921, 7.841, -0.693], [0.0, 3.921, -0.693], [-3.921, 3.921, -0.693], [-7.841, 7.841, -0.693], [0.0, 0.0, -0.693], [-7.841, 5.881, 0.693], [0.0, 5.881, 0.693], [-3.921, 5.881, 0.693], [-7.841, 9.802, 0.693], [0.0, 1.96, 0.693], [-1.96, 5.881, 2.079], [1.96, 1.96, 2.079], [-1.96, 1.96, 2.079], [-5.881, 5.881, 2.079], [-5.881, 9.802, 2.079], [-5.881, 3.921, 3.465], [1.96, 3.921, 3.465], [-1.96, 3.921, 3.465], [-5.881, 7.841, 3.465], [-9.802, 7.841, 3.465], [0.0, 3.921, 4.852], [-7.841, 7.841, 4.852], [0.0, 0.0, 4.852], [-3.921, 3.921, 4.852], [-3.921, 7.841, 4.852], [-0.002, 5.879, 6.253], [-7.863, 9.802, 6.223], [0.012, 1.954, 6.239], [-3.898, 5.877, 6.256], [-7.787, 5.882, 6.233], [-5.865, 9.817, 7.525], [-1.948, 1.925, 7.617], [-5.836, 5.88, 7.673], [1.959, 1.949, 7.65], [-1.954, 5.868, 7.674], [-5.844, 7.928, 8.945], [-9.788, 7.777, 8.975], [-1.945, 3.869, 9.025], [1.949, 3.906, 9.05], [-5.866, 3.908, 9.116], [-7.79, 7.881, 10.31], [-3.953, 8.077, 10.424], [-7.801, 11.708, 10.408], [-3.862, 3.721, 10.486], [-0.012, 3.934, 10.499], [0.351, 1.869, 11.724], [-8.046, 9.718, 11.799], [-0.553, 5.793, 11.778], [-7.589, 6.101, 11.89], [-4.32, 6.315, 11.949], [-2.152, 2.155, 12.112], [-3.036, 4.401, 12.667], [-9.823, 9.378, 13.461], [-5.912, 6.072, 13.81], [-8.783, 6.691, 13.939], [-2.843, 6.877, 13.92], [-7.152, 8.967, 13.977], [-0.703, 1.444, 13.962], [-4.747, 4.073, 14.179], [-7.095, 11.336, 14.143], [1.383, 3.701, 14.137], [-1.348, 4.857, 14.236], [-4.842, 8.275, 14.167], [0.638, 6.069, 14.317], [-2.962, 4.547, 15.972], [-0.198, 3.771, 16.013], [-7.875, 5.589, 16.171], [-6.036, 7.683, 16.192], [2.606, 3.066, 16.134], [-6.506, 10.312, 16.227], [-1.089, 6.66, 16.236], [0.682, 1.168, 16.197], [-8.584, 8.269, 16.047], [-5.501, 5.193, 16.415], [-3.538, 7.03, 16.276], [-1.876, 1.811, 16.282], [-5.435, 9.145, 18.303], [-4.1, 3.892, 18.445], [1.128, 2.615, 18.283], [-10.09, 7.854, 18.379], [-4.887, 6.508, 18.368], [0.338, 5.26, 18.243], [-8.095, 9.788, 18.358], [-2.898, 8.436, 18.368], [-1.614, 3.258, 18.262], [-7.504, 7.125, 18.358], [-2.327, 5.797, 18.353], [2.975, 4.533, 18.307], [-6.397, 6.09, 20.521], [-1.11, 4.813, 20.441], [-7.666, 11.31, 20.441], [-7.021, 8.649, 20.505], [-1.787, 7.371, 20.525], [-0.477, 2.163, 20.438], [-9.0, 6.722, 20.503], [-3.771, 5.425, 20.526], [1.471, 4.123, 20.457], [-4.395, 8.028, 20.528], [-3.093, 2.813, 20.451], [-9.633, 9.359, 20.502], [-3.35, 6.86, 22.699], [-2.021, 1.614, 22.752], [-8.543, 8.2, 22.619], [-7.846, 5.622, 22.617], [-2.65, 4.31, 22.636], [2.578, 3.018, 22.673], [-5.871, 7.578, 22.68], [-0.646, 6.266, 22.65], [0.578, 1.039, 22.666], [-5.215, 4.997, 22.701], [-0.039, 3.65, 22.608], [-6.584, 10.183, 22.64]]}}], "notes_on_the_results": {"notes": ["at hole barriers under 0.13 eV the Fermi level is inside r²SCAN's own valence band, whose holes may hold the barrier up", "in all of its cells the two crystals have mixed, so the interface isn't abrupt: the barrier there is that of the mixed layer found, and not of the contact's own crystal and face, and the interface energy includes the heat of that reaction, as far as this thin cell and short search let it go", "the search could add or remove atoms at the chemical potentials given, as if from a reservoir, and the interface energy includes what that gained; had the two crystals been their only source, with pure elements left over, the same cells would give −0.37 J/m², or less if those elements reacted in turn"]}, "run_times": ["structure search with the learned potential PET-MAD, 4 runs (134 to 177 atoms): 509 to 918 s each on 16 vCPUs (AMD EPYC, Intel Xeon).", "r²SCAN relaxation in our DFT code, 3 runs (142 to 177 atoms): 166 to 1,105 s each on 16 vCPUs (AMD EPYC, Intel Xeon).", "r²SCAN single point in our DFT code (177 atoms): 387 s on 60 vCPUs (AMD EPYC).", "r²SCAN single point in our DFT code, 2 runs (142 to 171 atoms): 229 to 251 s each on 16 vCPUs (AMD EPYC)."]}